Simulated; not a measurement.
{"material": "amorphous Zr₀.₇La₀.₃O₁.₈₅ on monolayer MoS₂", "family": "amorphous insulators on monolayer channels", "design": {"channel": "MoS2", "host": "Zr", "guest": "La", "share": 0.3, "nitrogen": 0}, "what": "one periodic stack of amorphous Zr₀.₇La₀.₃O₁.₈₅ and monolayer MoS₂, with two interfaces", "formula": "La12Mo12Zr28H8O78S24", "method": "A stack is periodic, with one perfect trigonal prismatic sheet of 12 formula units between the two faces of a film of the insulator. The film was melted and quenched alone by the learned potential PET-MAD, with every mass set to 25 u, and four hydrogens on each face, which extra anions balance (two H₂O in an oxide). Restraints kept it within 21 Å, the anions apart, and each hydrogen on an anion near its face. That potential, with D3's dispersion, laid the sheet on the film and set the stack's height. Then r²SCAN+rVV10 relaxed its atoms for up to about eight steps at Γ, and r²SCAN at one other k-point lined up the sheet and the film's middle by the potentials at their atoms. The insulator's edges are medians over 6 cells of the glass alone, which PET-MAD quenched and r²SCAN relaxed. They are from PBE0 with 1/ε∞ of exact exchange, in one snapshot of PET-MAD's zero-point and 300 K vibrations. The sheet is cut from the 2H crystal, as r²SCAN+rVV10 relaxes that. Its edges are the free sheet's in HSE06, each moved as spin–orbit coupling moves r²SCAN's. The code is our DFT code, but for the crystal, the spin–orbit shifts and the glass's ε∞, which are VASP's.", "check_against_measurements": {"summary": "This method failed its check, against 20 barriers for holes by photoemission on MoS₂ and WS₂ of one or more layers. A change of insulator was 1.31 eV off (root mean square), where 0.5 was allowed and predicting no change gives 1.28. The values were 1.0 eV off, and the worst, one each of TiO₂ and ZnO, 2.5 eV. Three changes of channel on silica were 0.95 eV off, against 0.57. Six conduction edges by internal photoemission were from 0.4 eV too low to 1.4 eV too high. These figures are from before hydrogen was tethered to the anions in the melt. The channel's gap, which the barrier for electrons subtracts, is unchecked, as are the density, the permittivity and the bonds.", "properties": {}}, "caveats": ["The barriers rest on the dipoles of the film's faces, which the potential and the assumed amount of hydrogen set, and the standard errors leave that out. The potential feels no long-range field, and nothing keeps a film unpolarised. So a stack's barriers are for the film's middle, between faces whose own can differ by 2 eV. An insulator that is grown on a sheet may meet it quite differently, and its screening of the sheet's gap isn't included.", "A stack has a gap if r²SCAN gives it over 0.3 eV at its one k-point. The others are averaged in, and the mean is unsound if they are the majority.", "By our own rule, a cell is partly crystallised if its cations' strongest Bragg peak is over half a perfect crystal's. Glassy ones have 0.15 to 0.4 of it, and some lie between.", "The hybrid's gaps of these glasses can miss those of real films by about 2 eV either way. Silica's is 9.9 eV against a measured 8.9 (Afanas'ev and Stesmans, 2000).", "The quick quench leaves defects in some films, such as molecules of water, or silicon with under four anions."], "against_photoemission": "This very pair wasn't compared. In the check's ZrO₂ on monolayer MoS₂, the barrier for holes is 1.51 eV below one group's measured value. In the check's ZrO₂ on multilayer MoS₂, the barrier for holes is 0.23 eV above one group's measured value. Those two groups' measurements conflict by about 1.7 eV, once the calculated change with thickness is allowed for. This design may miss by another amount.", "this_stack": {"electron_barrier_ev": 2.098, "hole_barrier_ev": 1.543, "r2scan_gap_at_one_k_point_ev": 2.103}, "mean_of_all_stacks": {"electron_barrier_ev": 2.478, "hole_barrier_ev": 1.16, "percent_with_a_gap": 100.0}, "partly_crystallised": false, "strongest_bragg_peak_of_the_cations": 0.203, "closest_pair_across_without_hydrogen": {"atoms": "S–O", "angstrom": 3.01}, "hydrogens_on_no_anion": 0, "oxygens_with_two_or_more_hydrogens": 0, "quench_ps": 13.8, "structure_from_learned_potential": {"lattice_angstrom": [[11.0, 0.0, 0.0], [-5.5, 9.526, 0.0], [0.0, 0.0, 25.499]], "sites_fractional": [["Mo", 0.1604, 0.669, 0.0586], ["S", 0.8282, 0.3376, 0.9971], ["S", 0.8256, 0.3363, 0.1194], ["Mo", 0.3258, 0.001, 0.058], ["S", 0.9941, 0.671, 0.998], ["S", 0.9935, 0.6693, 0.1199], ["Mo", 0.1593, 0.1691, 0.0589], ["S", 0.8278, 0.8374, 0.998], ["S", 0.8261, 0.8371, 0.1204], ["Mo", 0.3271, 0.5031, 0.0582], ["S", 0.9937, 0.1695, 0.998], ["S", 0.9936, 0.1703, 0.12], ["Mo", 0.4934, 0.8356, 0.0579], ["S", 0.16, 0.5027, 0.9971], ["S", 0.1608, 0.503, 0.1196], ["Mo", 0.4924, 0.3355, 0.058], ["S", 0.1581, 0.0029, 0.9981], ["S", 0.1611, 0.0034, 0.1199], ["Mo", 0.6602, 0.6715, 0.0585], ["S", 0.3257, 0.3353, 0.9974], ["S", 0.3266, 0.3356, 0.1189], ["Mo", 0.8276, 0.0037, 0.0589], ["S", 0.4939, 0.6694, 0.997], ["S", 0.4933, 0.6708, 0.119], ["Mo", 0.6604, 0.1701, 0.0574], ["S", 0.3264, 0.8341, 0.9973], ["S", 0.3272, 0.8349, 0.1192], ["Mo", 0.8278, 0.5032, 0.0584], ["S", 0.4926, 0.169, 0.9967], ["S", 0.4933, 0.1691, 0.1177], ["Mo", 0.9932, 0.8367, 0.0594], ["S", 0.6608, 0.504, 0.9978], ["S", 0.6603, 0.5039, 0.1188], ["Mo", 0.9936, 0.3362, 0.0587], ["S", 0.6614, 0.0029, 0.9973], ["S", 0.6594, 0.0047, 0.1182], ["Zr", 0.1405, 0.3698, 0.6308], ["Zr", 0.8262, 0.5115, 0.8133], ["Zr", 0.3367, 0.7295, 0.5856], ["O", 0.9392, 0.5639, 0.3027], ["Zr", 0.8289, 0.2309, 0.7727], ["O", 0.4195, 0.6594, 0.5277], ["O", 0.869, 0.1219, 0.4744], ["Zr", 0.364, 0.4979, 0.2921], ["La", 0.8602, 0.5202, 0.4081], ["O", 0.2999, 0.5825, 0.6461], ["O", 0.7031, 0.2925, 0.8098], ["O", 0.0875, 0.7437, 0.3917], ["O", 0.1286, 0.9638, 0.7832], ["O", 0.6404, 0.2831, 0.4255], ["O", 0.0682, 0.9689, 0.3577], ["O", 0.2404, 0.924, 0.8873], ["O", 0.147, 0.2529, 0.4876], ["La", 0.407, 0.8455, 0.2913], ["Zr", 0.9993, 0.0761, 0.5222], ["O", 0.9813, 0.9187, 0.4719], ["Zr", 0.2499, 0.9716, 0.3914], ["O", 0.7834, 0.9357, 0.5492], ["O", 0.392, 0.0048, 0.2259], ["O", 0.1905, 0.267, 0.686], ["O", 0.7114, 0.2144, 0.5485], ["Zr", 0.5327, 0.3128, 0.762], ["O", 0.1702, 0.0371, 0.5514], ["O", 0.2689, 0.3008, 0.2672], ["O", 0.1609, 0.7109, 0.5546], ["O", 0.4788, 0.5147, 0.223], ["O", 0.15, 0.4477, 0.5579], ["Zr", 0.2145, 0.1336, 0.6234], ["O", 0.6893, 0.8004, 0.4424], ["La", 0.6832, 0.118, 0.3842], ["La", 0.7007, 0.5266, 0.2496], ["O", 0.6345, 0.5305, 0.4263], ["Zr", 0.016, 0.774, 0.3166], ["O", 0.633, 0.0308, 0.7829], ["O", 0.5478, 0.7062, 0.7796], ["O", 0.4944, 0.9284, 0.574], ["O", 0.406, 0.9366, 0.379], ["Zr", 0.4779, 0.1822, 0.2755], ["O", 0.2539, 0.9083, 0.4722], ["O", 0.2581, 0.4966, 0.4467], ["La", 0.3547, 0.7512, 0.4411], ["O", 0.1581, 0.3726, 0.3432], ["O", 0.3739, 0.3451, 0.7787], ["O", 0.9973, 0.6701, 0.6887], ["O", 0.3115, 0.5875, 0.851], ["O", 0.0799, 0.9763, 0.672], ["Zr", 0.6868, 0.8877, 0.7507], ["O", 0.1941, 0.7321, 0.7734], ["La", 0.1354, 0.186, 0.7705], ["O", 0.5844, 0.0968, 0.305], ["La", 0.4351, 0.5396, 0.7178], ["Zr", 0.1734, 0.6456, 0.6977], ["Zr", 0.0631, 0.3315, 0.4254], ["Zr", 0.133, 0.514, 0.8141], ["O", 0.0191, 0.5898, 0.8553], ["O", 0.8805, 0.0769, 0.7558], ["Zr", 0.8887, 0.9323, 0.4037], ["O", 0.3342, 0.1616, 0.3375], ["O", 0.3074, 0.8182, 0.6585], ["O", 0.6159, 0.6218, 0.6091], ["O", 0.9653, 0.0686, 0.275], ["O", 0.5071, 0.3824, 0.686], ["Zr", 0.1333, 0.1704, 0.3208], ["O", 0.5754, 0.3103, 0.2193], ["O", 0.4171, 0.1728, 0.6085], ["La", 0.4368, 0.1276, 0.5093], ["O", 0.7414, 0.4417, 0.6135], ["O", 0.6334, 0.8936, 0.2346], ["O", 0.434, 0.4632, 0.3613], ["Zr", 0.4982, 0.3299, 0.391], ["Zr", 0.8339, 0.4518, 0.6828], ["O", 0.7316, 0.4925, 0.7402], ["Zr", 0.6037, 0.669, 0.3765], ["O", 0.3116, 0.3527, 0.597], ["O", 0.7539, 0.2445, 0.6992], ["La", 0.7023, 0.6665, 0.5106], ["O", 0.9211, 0.7242, 0.8029], ["O", 0.9731, 0.4257, 0.4641], ["O", 0.9451, 0.4564, 0.7601], ["O", 0.6276, 0.4668, 0.8375], ["O", 0.0173, 0.4588, 0.6506], ["Zr", 0.5386, 0.414, 0.608], ["O", 0.9202, 0.795, 0.5707], ["O", 0.806, 0.8045, 0.7192], ["Zr", 0.1246, 0.807, 0.8309], ["Zr", 0.9926, 0.8268, 0.7283], ["O", 0.0203, 0.3029, 0.8162], ["O", 0.8313, 0.7407, 0.3654], ["La", 0.5211, 0.0488, 0.6637], ["O", 0.6099, 0.669, 0.2957], ["O", 0.4963, 0.4204, 0.5252], ["O", 0.7375, 0.9235, 0.3497], ["O", 0.8993, 0.6233, 0.4947], ["O", 0.6114, 0.3682, 0.3232], ["O", 0.2418, 0.588, 0.2772], ["O", 0.348, 0.166, 0.4361], ["O", 0.9498, 0.3104, 0.2462], ["O", 0.9175, 0.3479, 0.3682], ["O", 0.6231, 0.8923, 0.68], ["O", 0.2171, 0.8829, 0.3042], ["La", 0.9256, 0.4483, 0.547], ["O", 0.2152, 0.5125, 0.742], ["Zr", 0.037, 0.4445, 0.3021], ["O", 0.4422, 0.7103, 0.3658], ["Zr", 0.3114, 0.441, 0.5172], ["O", 0.4529, 0.1225, 0.7369], ["Zr", 0.7834, 0.8819, 0.2771], ["La", 0.8012, 0.8541, 0.6296], ["O", 0.5511, 0.9929, 0.4657], ["O", 0.8865, 0.7786, 0.2574], ["O", 0.0337, 0.1587, 0.598], ["O", 0.0013, 0.1421, 0.3873], ["Zr", 0.0677, 0.8152, 0.5196], ["Zr", 0.6831, 0.036, 0.5228], ["H", 0.9463, 0.2205, 0.244], ["H", 0.4282, 0.0286, 0.1907], ["H", 0.4241, 0.4312, 0.2022], ["H", 0.6487, 0.9552, 0.2052], ["H", 0.5942, 0.5328, 0.8382], ["H", 0.2737, 0.9693, 0.9205], ["H", 0.4058, 0.6383, 0.8364], ["H", 0.5511, 0.0408, 0.7874]]}, "structure_after_r2scan": {"lattice_angstrom": [[11.0, 0.0, 0.0], [-5.5, 9.526, 0.0], [0.0, 0.0, 25.499]], "sites_fractional": [["Mo", 0.1533, 0.6728, 0.0533], ["S", 0.8214, 0.3415, 0.9915], ["S", 0.8198, 0.3402, 0.1143], ["Mo", 0.3199, 0.0062, 0.0527], ["S", 0.9874, 0.6746, 0.9921], ["S", 0.9869, 0.6733, 0.1148], ["Mo", 0.1536, 0.1736, 0.0535], ["S", 0.8206, 0.8408, 0.9923], ["S", 0.8203, 0.841, 0.1149], ["Mo", 0.3206, 0.5074, 0.0533], ["S", 0.9874, 0.1739, 0.9921], ["S", 0.9871, 0.1741, 0.1148], ["Mo", 0.4874, 0.8403, 0.053], ["S", 0.1537, 0.5067, 0.9919], ["S", 0.1536, 0.5066, 0.1148], ["Mo", 0.4869, 0.3403, 0.0532], ["S", 0.1525, 0.0069, 0.9921], ["S", 0.1545, 0.007, 0.1148], ["Mo", 0.6536, 0.6744, 0.0534], ["S", 0.3201, 0.3404, 0.992], ["S", 0.3204, 0.3401, 0.1143], ["Mo", 0.8208, 0.0077, 0.0534], ["S", 0.4872, 0.6736, 0.9918], ["S", 0.4869, 0.6746, 0.1145], ["Mo", 0.6539, 0.1743, 0.0524], ["S", 0.3202, 0.8385, 0.9922], ["S", 0.3203, 0.8394, 0.1141], ["Mo", 0.8207, 0.5074, 0.0531], ["S", 0.4865, 0.1738, 0.9913], ["S", 0.4871, 0.1731, 0.1133], ["Mo", 0.987, 0.8405, 0.0537], ["S", 0.6537, 0.5077, 0.9921], ["S", 0.6542, 0.5077, 0.1144], ["Mo", 0.9871, 0.3405, 0.0533], ["S", 0.6543, 0.007, 0.9916], ["S", 0.6536, 0.0086, 0.114], ["Zr", 0.1471, 0.3637, 0.6337], ["Zr", 0.8318, 0.5076, 0.817], ["Zr", 0.3371, 0.7172, 0.5861], ["O", 0.9304, 0.5662, 0.3041], ["Zr", 0.8344, 0.2248, 0.7762], ["O", 0.4281, 0.6496, 0.5299], ["O", 0.8589, 0.084, 0.4698], ["Zr", 0.3585, 0.5013, 0.2925], ["La", 0.8549, 0.5178, 0.4117], ["O", 0.3074, 0.577, 0.6497], ["O", 0.7082, 0.2879, 0.8121], ["O", 0.0721, 0.7439, 0.395], ["O", 0.1337, 0.9594, 0.7862], ["O", 0.63, 0.282, 0.4277], ["O", 0.0596, 0.9717, 0.3589], ["O", 0.2752, 0.9291, 0.8829], ["O", 0.1326, 0.2496, 0.4917], ["La", 0.3968, 0.846, 0.2926], ["Zr", 0.998, 0.0586, 0.5253], ["O", 0.9848, 0.9136, 0.469], ["Zr", 0.2401, 0.9686, 0.3925], ["O", 0.7809, 0.9289, 0.5523], ["O", 0.3771, 0.0062, 0.225], ["O", 0.197, 0.2611, 0.6881], ["O", 0.7329, 0.2072, 0.5516], ["Zr", 0.5413, 0.3049, 0.7634], ["O", 0.1847, 0.044, 0.5495], ["O", 0.275, 0.3012, 0.2684], ["O", 0.1651, 0.7089, 0.5547], ["O", 0.472, 0.5196, 0.2224], ["O", 0.1639, 0.4552, 0.5621], ["Zr", 0.2208, 0.1283, 0.6239], ["O", 0.6673, 0.796, 0.4446], ["La", 0.6742, 0.1225, 0.3814], ["La", 0.6921, 0.5286, 0.2533], ["O", 0.6303, 0.5302, 0.4269], ["Zr", 0.0026, 0.7753, 0.3193], ["O", 0.6429, 0.0253, 0.7888], ["O", 0.5545, 0.7018, 0.7822], ["O", 0.4959, 0.9169, 0.5724], ["O", 0.4009, 0.9384, 0.3793], ["Zr", 0.4645, 0.1842, 0.2742], ["O", 0.2556, 0.905, 0.4717], ["O", 0.263, 0.4941, 0.4483], ["La", 0.3719, 0.7608, 0.4429], ["O", 0.157, 0.3776, 0.3403], ["O", 0.3819, 0.3353, 0.7808], ["O", 0.0051, 0.6648, 0.6911], ["O", 0.3161, 0.5744, 0.8535], ["O", 0.0854, 0.9704, 0.673], ["Zr", 0.6948, 0.8833, 0.7541], ["O", 0.2011, 0.7278, 0.7756], ["La", 0.1416, 0.1807, 0.7736], ["O", 0.5721, 0.0973, 0.3026], ["La", 0.4405, 0.5322, 0.7213], ["Zr", 0.1824, 0.6413, 0.6999], ["Zr", 0.0686, 0.3368, 0.4256], ["Zr", 0.1373, 0.5075, 0.8169], ["O", 0.028, 0.5888, 0.8586], ["O", 0.8888, 0.0728, 0.7586], ["Zr", 0.8823, 0.946, 0.4077], ["O", 0.3279, 0.159, 0.339], ["O", 0.315, 0.8119, 0.6592], ["O", 0.6324, 0.6189, 0.609], ["O", 0.9603, 0.0731, 0.2752], ["O", 0.5157, 0.3795, 0.6877], ["Zr", 0.1306, 0.1712, 0.3204], ["O", 0.5624, 0.3163, 0.2185], ["O", 0.4254, 0.169, 0.6093], ["La", 0.4371, 0.1287, 0.5083], ["O", 0.7476, 0.4318, 0.6169], ["O", 0.6354, 0.9181, 0.2381], ["O", 0.4325, 0.4643, 0.3606], ["Zr", 0.4903, 0.3283, 0.3917], ["Zr", 0.8423, 0.4462, 0.686], ["O", 0.739, 0.4867, 0.7432], ["Zr", 0.5994, 0.6688, 0.378], ["O", 0.3175, 0.3473, 0.5993], ["O", 0.7623, 0.2391, 0.7025], ["La", 0.6949, 0.6661, 0.512], ["O", 0.9302, 0.7191, 0.8044], ["O", 0.9679, 0.4153, 0.4665], ["O", 0.9515, 0.4517, 0.7643], ["O", 0.6339, 0.4623, 0.8408], ["O", 0.0252, 0.4538, 0.6543], ["Zr", 0.5468, 0.4094, 0.6096], ["O", 0.9409, 0.8279, 0.568], ["O", 0.8132, 0.7994, 0.7219], ["Zr", 0.1352, 0.8037, 0.8329], ["Zr", 0.0008, 0.8228, 0.7303], ["O", 0.0252, 0.2971, 0.8201], ["O", 0.8201, 0.7483, 0.3662], ["La", 0.529, 0.0433, 0.6619], ["O", 0.602, 0.6759, 0.2959], ["O", 0.4991, 0.4122, 0.5269], ["O", 0.7353, 0.9364, 0.3521], ["O", 0.8965, 0.6178, 0.5001], ["O", 0.6045, 0.3636, 0.324], ["O", 0.2349, 0.5902, 0.276], ["O", 0.3379, 0.1662, 0.4371], ["O", 0.9376, 0.3091, 0.2471], ["O", 0.9182, 0.3538, 0.3691], ["O", 0.6324, 0.8904, 0.6833], ["O", 0.2049, 0.8804, 0.3072], ["La", 0.9316, 0.4459, 0.5504], ["O", 0.2201, 0.5057, 0.7451], ["Zr", 0.0307, 0.4487, 0.3016], ["O", 0.4334, 0.7081, 0.3648], ["Zr", 0.3115, 0.4315, 0.5184], ["O", 0.4646, 0.1163, 0.7365], ["Zr", 0.7767, 0.8875, 0.2797], ["La", 0.811, 0.8563, 0.6329], ["O", 0.553, 0.0011, 0.4648], ["O", 0.8768, 0.7806, 0.2589], ["O", 0.0391, 0.1525, 0.6001], ["O", 0.0091, 0.1519, 0.3876], ["Zr", 0.0711, 0.8102, 0.5173], ["Zr", 0.684, 0.0274, 0.5218], ["H", 0.9383, 0.2205, 0.2467], ["H", 0.4143, 0.0252, 0.1897], ["H", 0.4204, 0.4316, 0.2037], ["H", 0.6621, 0.0155, 0.2311], ["H", 0.5974, 0.5258, 0.8422], ["H", 0.3399, 0.0099, 0.9026], ["H", 0.4109, 0.6294, 0.8396], ["H", 0.5597, 0.0345, 0.7897]]}, "definitions": "The barrier for holes is the channel's valence edge less the insulator's, and that for electrons is the insulator's conduction edge less the channel's. By our own rule, the glass's valence edge passes over one filled level for every 20 anions, which in oxides usually puts it 0.2 to 0.7 eV under the highest, and with nitrogen can put it further. Its conduction edge passes over up to as many empty levels that are spread over fewer than ten atoms.", "run_times": ["r²SCAN and HSE06 on the channel in our DFT code, 2 runs (3 to 12 atoms): 8 to 30 s each on 16 vCPUs (AMD EPYC, Intel Xeon).", "melt, quench and vibrations of the glass with PET-MAD, 6 runs (97 atoms): 1,274 to 2,112 s each on 4 vCPUs (AMD EPYC, Intel Xeon).", "r²SCAN relaxation of the glass in our DFT code, 6 runs (97 atoms): 145 to 419 s each on 16 vCPUs (AMD EPYC).", "levels of the glass in our DFT code, once with HSE06 and twice with dielectric-dependent PBE0, 6 runs (97 atoms): 240 to 477 s each on 16 vCPUs (AMD EPYC, Intel Xeon).", "melt and quench of the film with PET-MAD, 16 runs (126 atoms): 1,556 to 3,026 s each on 4 vCPUs (AMD EPYC).", "relaxation of the sheet on the film with PET-MAD and D3, 16 runs (162 atoms): 496 to 998 s each on 4 vCPUs (AMD EPYC).", "r²SCAN+rVV10 relaxation of the stack in our DFT code, 16 runs (162 atoms): 68 to 155 s each on 16 vCPUs (AMD EPYC, Intel Xeon)."]}